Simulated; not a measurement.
{"formula": "K3Ho2YO6", "space_group": "C2/m", "property": "band gap", "method": {"name": "HSE06, without phonons or spin–orbit coupling", "program": "our DFT code", "known_error": "In our tests on crystals other than halides to which it gave 4 to 6 eV, HSE06 missed 14 measured band gaps by 0.4 eV on average, nearly always too narrow, and 28 edges of absorption by as much, either way."}, "notes": ["Real 4f levels can lie within the gap, and absorb light below it.", "Coordinates of k are in the reciprocal axes of the conventional cell.", "The remaining notes are on the crystal's structure and ground state.", "Ho is calculated as trivalent, with its 4f electrons held in the core, so their moment and levels are left out. Its PAW file is pslibrary's, regenerated with an added f projector that was set by agreement with VASP."], "structure": {"cell": {"a": 5.956, "b": 10.316, "c": 6.5, "beta": 107.78}, "sites": [["K", "2a", 0, 0, 0], ["K", "4g", 0, 0.3331, 0], ["Ho", "4h", 0, 0.1667, 0.5], ["Y", "2d", 0, 0.5, 0.5], ["O", "4i", 0.2269, 0, 0.6857], ["O", "8j", 0.2294, 0.3325, 0.6856]], "relaxed_in": "r²SCAN", "starting_structure": "a calculated one from the Alexandria database"}, "values": {"band_gap_eV": 5.6, "gap_type": "indirect", "valence_top_at": "Γ", "conduction_bottom_at": "zone-boundary point k = (0, 1, 0)", "least_direct_gap_eV": 5.71, "least_direct_gap_at": "zone-boundary point k = (0.5, 0.5, −0.5)"}, "ground_state": {"method": "r²SCAN", "program": "our DFT code", "energy_above_hull_meV_per_atom": 0, "band_gap_eV": 4.54, "magnetic_order_without_4f_moments": "none"}, "run_times": {"this_property": ["Our DFT code, HSE06 single point with band energies (12 atoms, 30 k-points, bands at 6 k-points): 72 s on 16 vCPUs (Intel Xeon)."]}}